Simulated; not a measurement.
{"formula": "RbTlCaF4", "space_group": "I4mm", "property": "orbital make-up of the electronic states", "method": {"name": "r²SCAN, with Löwdin's projections of the states", "program": "our DFT code", "known_error": "In our tests on 61 crystals, our DFT code and VASP agreed within 0.05 eV on a centre and 1 point on a share nine times in ten, but another choice of orbitals often changes a share by 10 to 60% of itself, and typically moves a centre by 0.1 eV, or by 0.3 for an early metal's d and 0.7 for a metal's p."}, "notes": ["Our DFT code projects the states on free atoms' orbitals, made orthogonal by Löwdin's method, and our own script averages over energy, so counts and shares are approximate.", "A shell's centre is the mean energy of the middle 80% of its filled states, over all its element's atoms, and its marks are the means around their 10% and 90% points. Its count includes its share of the bonds, so a formally empty shell has one too.", "What a shell has below the lowest energy that is counted, as in the 2s bands of N, O and F, is left out, so its count can be short.", "Energies are from the valence-band top, and states are counted down to −12 eV, or −17 for Rb 4p and Tl 6s. A shell may have gaps between its marks, so its centre is a mean and needn't be a level. Weight in a distant band can pull a mark far out, and the centre too.", "The shares of the highest filled and the lowest empty state are means over any states that are degenerate with them. Those within 0.3 eV can differ, since a flatter band nearby can outweigh that state.", "The rest of the states lies in shells that aren't named, such as most elements' outer s, or in no orbital, as between the atoms. Most metals' empty p shells aren't projected on, so their neighbours' counts and shares take in part of that weight.", "The empty d shell of Ca is projected on for the shares, and not for the counts.", "The d shell of Ca is wide enough to take in part of the neighbours' states, so its weight in the filled states can be too high.", "These states are calculated without spin–orbit coupling, which would split Rb 4p and Tl 6p.", "The remaining notes are on the crystal's structure and ground state.", "Without spin–orbit coupling, the gap in r²SCAN of a halide of Tl or Pb is typically about 10% too narrow.", "With spin–orbit coupling a gap in r²SCAN is usually too narrow, so it needn't be nearer the real one than the gap without."], "values": {"filled_shells": {"Rb 4p": {"electrons_per_atom": 6.0, "centre_eV": -8.1, "lower_mark_eV": -8.2, "upper_mark_eV": -8.0}, "Tl 6s": {"electrons_per_atom": 1.9, "centre_eV": -2.26, "lower_mark_eV": -3.7, "upper_mark_eV": -0.2}, "Tl 6p": {"electrons_per_atom": 0.4, "centre_eV": -2.1, "lower_mark_eV": -4.0, "upper_mark_eV": -1.2}, "F 2p": {"electrons_per_atom": 5.8, "centre_eV": -1.8, "lower_mark_eV": -2.7, "upper_mark_eV": -1.1}}, "shares_within_0.3_eV_of_the_valence_band_top_percent": {"F 2p": 57, "Tl 6s": 40, "Tl 6p": 1, "Ca 3d": 1, "the rest": 2}, "shares_within_0.3_eV_of_the_conduction_band_bottom_percent": {"Tl 6p": 82, "F 2p": 6, "Ca 3d": 1, "the rest": 11}, "shares_of_the_highest_filled_state_percent": {"F 2p": 58, "Tl 6s": 40, "the rest": 1}, "shares_of_the_lowest_empty_state_percent": {"Tl 6p": 82, "F 2p": 5, "Ca 3d": 1, "the rest": 12}}, "structure": {"cell": {"a": 4.415, "c": 13.915}, "sites": [["Rb", "2a", 0, 0, 0], ["Tl", "2a", 0, 0, 0.2995], ["Ca", "2a", 0, 0, 0.6461], ["F", "2a", 0, 0, 0.4819], ["F", "2a", 0, 0, 0.8064], ["F", "4b", 0, 0.5, 0.1405]], "relaxed_in": "r²SCAN", "starting_structure": "a calculated one from the Alexandria database"}, "ground_state": {"method": "r²SCAN", "program": "our DFT code", "energy_above_hull_meV_per_atom": 42, "magnetic_order": "none"}, "notes_on_the_results": {"notes": ["The highest energy at which Rb 4p holds most of the states is −7.98 eV, and the next band begins 4.20 eV above that."]}, "run_times": {"this_property": ["Our DFT code, r²SCAN single point with density of states, 2 runs (7 atoms, 6×6×6 k-mesh, 13×13×13 k-mesh for the density of states): 11 to 24 s each on 16 vCPUs (Intel Xeon).", "Of these, the runs added for the analysis of the shells (methods run: r²SCAN) used 6.4 vCPU-minutes.", "Of these, the runs added for the analysis of the band edges (methods run: r²SCAN) used 2.9 vCPU-minutes.", "A calculation may also rest on runs that weren't added for it."]}}